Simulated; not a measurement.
{"formula": "Ba2Cu2As3", "space_group": "Cmcm", "property": "electric field gradients and quadrupole couplings", "method": {"name": "r²SCAN+rVV10", "program": "dft", "known_error": "In our tests on 74 crystals, 83 quadrupole couplings of various elements lay typically 10% from the measured ones, and within 25% four times in five, though small ones can be far off."}, "notes": ["The gradients are for atoms at rest. Vzz is the tensor's principal value of largest size. A coupling is the size of eQVzz/h, for the isotope's tabulated quadrupole moment Q (Stone, IAEA, INDC(NDS)-0833, 2021). A site's number counts its element's sites in the structure's order."], "values": {"sites": {"Ba1": {"Vzz_1e21_V_per_m2": 9.39, "asymmetry": 0.49, "isotope": "137Ba", "quadrupole_coupling_size_MHz": 53.6, "highest_NQR_line_MHz": 27.8}, "Ba2": {"Vzz_1e21_V_per_m2": -3.61, "asymmetry": 0.01, "isotope": "137Ba", "quadrupole_coupling_size_MHz": 20.6, "highest_NQR_line_MHz": 10.3}, "Cu": {"Vzz_1e21_V_per_m2": 8.01, "asymmetry": 0.29, "Vzz_axis": "at 66° to its shortest bond (to As)", "isotope": "63Cu", "quadrupole_coupling_size_MHz": 42.6, "highest_NQR_line_MHz": 21.6}, "As1": {"Vzz_1e21_V_per_m2": -9.31, "asymmetry": 0.62, "isotope": "75As", "quadrupole_coupling_size_MHz": 70.0, "highest_NQR_line_MHz": 37.1}, "As2": {"Vzz_1e21_V_per_m2": 18.5, "asymmetry": 0.15, "isotope": "75As", "quadrupole_coupling_size_MHz": 139, "highest_NQR_line_MHz": 69.6}}}, "structure": {"cell": {"a": 4.159, "b": 22.147, "c": 7.532}, "sites": [["Ba", "4c", 0, 0.0356, 0.25], ["Ba", "4c", 0, 0.8135, 0.25], ["Cu", "8f", 0, 0.3392, 0.5947], ["As", "4c", 0, 0.1938, 0.25], ["As", "8f", 0, 0.4223, 0.0922]], "relaxed_in": "r²SCAN+rVV10", "starting_structure": "a calculated one from the Alexandria database"}, "ground_state": {"method": "r²SCAN+rVV10", "program": "dft", "energy_above_hull_meV_per_atom": 84, "magnetic_order": "none"}, "notes_on_the_results": {"notes": ["By Löwdin's projections, Cu's d orbitals hold 9.75 electrons, and dxy + dx²−y² − (dxz + dyz)/2 − dz² is −0.04, with z along the axis of Vzz. These counts move charge from anions to cations, so they compare only between sites with like neighbours, and to about 0.03 electron. A positive imbalance makes Vzz more positive, but uneven p orbitals, which aren't counted, often outweigh it.", "At Ba1, Ba2, As1 and As2, a coarser mesh of k-points may change the gradient by up to a quarter, or by 0.04 × 10²¹ V/m² where it is small."]}, "run_times": {"this_property": ["r²SCAN+rVV10 single point with electric field gradients, 2 runs (14 atoms): 34 s (288 k-points) and 55 s (540 k-points) on 16 vCPUs (Intel Xeon).", "r²SCAN+rVV10 single point (14 atoms, 288 k-points): 33 s on 16 vCPUs (Intel Xeon).", "Together these used 33 vCPU-minutes."]}}